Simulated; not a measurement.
{"formula": "CsNdHgTe3", "space_group": "Cmcm", "property": "relaxed structure and formation energy", "method": {"name": "r²SCAN+rVV10", "program": "our DFT code"}, "notes": ["A learned potential took the relaxation's first steps, and DFT finished it. No distortion of lower symmetry was looked for, except any that an order of spins or orbitals brings, so the crystal may be unstable against one.", "The values with spin–orbit coupling rest on a further run, with no atom moved. All the others leave it out.", "The hull is built from a list of measured and predicted phases of these elements, in the same method. Most of those were relaxed by a learned potential and then loosely by DFT, which in a few left the potential's cell as it was.", "A label such as Te1 counts that element's sites, in the structure's order.", "Our list of phases has no other structure of this formula, so none was compared.", "Nd is calculated as trivalent, with its 4f electrons held in the core, so their moment and levels are left out. Its PAW file is pslibrary's, regenerated with an added f projector that was set by agreement with VASP.", "Holding 4f in the core leaves false steps in formation energy from one lanthanide to the next. The energy above the hull mostly cancels these steps. A frozen 4f shell overstates the lanthanides' contraction. In our r²SCAN tests against measured cells, insulators' volumes were typically 2% too large with Pr or Nd and 1 to 2% too small with Dy to Tm, against 0.5% too large with Y, La or Lu.", "The gap in r²SCAN+rVV10 is typically 20 to 30% too narrow, by our tests.", "With spin–orbit coupling a gap in r²SCAN+rVV10 is usually too narrow, so it needn't be nearer the real one than the gap without.", "Its values with spin–orbit coupling are our DFT code's without it, plus the changes that VASP finds in r²SCAN, since our DFT code can't add it with our PAW files that hold 4f electrons in the core."], "values": {"formation_energy_eV_per_atom": -1.209, "energy_above_hull_meV_per_atom": 0, "band_gap_eV": 1.28, "gap_is_direct": true, "least_direct_gap_eV": 1.28, "density_g_per_cm3": 6.28, "volume_Å3_per_atom": 37.93, "magnetic_order_without_4f_moments": "none", "formation_energy_with_spin_orbit_eV_per_atom": -1.203, "band_gap_with_spin_orbit_eV": 1.05, "least_direct_gap_with_spin_orbit_eV": 1.05, "dimensions_of_bonding": 3, "is_polar": false, "nearest_neighbours_Å": {"Hg–Te": 2.8, "Nd–Te": 3.19, "Cs–Te": 3.81}, "neighbours": {"Cs": "8 Te (2 at 3.81, 4 at 3.89 and 2 at 4.09 Å)", "Nd": "6 Te at 3.19 Å [NdTe₆ octahedron, angles 86 to 94°]", "Hg": "4 Te (2 at 2.80 and 2 at 2.92 Å) [HgTe₄ tetrahedron, angles 103 to 118°]", "Te1": "2 Hg at 2.92 Å, 2 Nd at 3.19 Å and 2 Cs at 3.81 Å", "Te2": "1 Hg at 2.80 Å, 2 Nd at 3.19 Å and 3 Cs (2 at 3.89 and 1 at 4.09 Å)"}, "shortest_distances_of_other_pairs_Å": {"Nd–Hg": 3.83}, "lowest_mixture_of_other_formulas": [{"formula": "CsNdTe2", "space_group": "R-3m", "share_of_atoms": 0.465, "formation_energy_eV_per_atom": -1.686, "structure_is_from": "the Materials Project"}, {"formula": "Cs2Hg6Te7", "space_group": "P4_2nm", "share_of_atoms": 0.379, "formation_energy_eV_per_atom": -0.444, "structure_is_by_analogy": true}, {"formula": "Nd5Te9", "space_group": "P-4", "share_of_atoms": 0.141, "formation_energy_eV_per_atom": -1.601, "structure_is_by_analogy": true}, {"formula": "Hg", "share_of_atoms": 0.015}], "energy_above_that_mixture_meV_per_atom": -32}, "structure": {"cell": {"a": 4.564, "b": 16.683, "c": 11.953}, "sites": [["Cs", "4c", 0, 0.2509, 0.25], ["Nd", "4a", 0, 0, 0], ["Hg", "4c", 0, 0.543, 0.25], ["Te", "4c", 0, 0.9338, 0.25], ["Te", "8f", 0, 0.3707, 0.5489]], "relaxed_in": "r²SCAN+rVV10", "before_relaxation": {"source": "a calculated one, made by putting other elements into a structure from the Materials Project or the Crystallography Open Database and relaxing it with the learned potential PET-OMat", "space_group": "Cmcm", "cell": {"a": 4.64, "b": 17.377, "c": 12.072}, "sites": [["Cs", "4c", 0, 0.2484, 0.25], ["Nd", "4a", 0, 0, 0], ["Hg", "4c", 0, 0.5394, 0.25], ["Te", "4c", 0, 0.9336, 0.25], ["Te", "8f", 0, 0.3766, 0.5491]]}}, "notes_on_the_results": {"notes": ["Through its 6 Te, Nd shares edges with 2 Nd and 4 Hg, and corners with 2 Nd (Nd–Te–Nd 139°). Through its 4 Te, Hg shares edges with 4 Nd, and corners with 2 Hg (Hg–Te–Hg 103°). That count leaves out Cs.", "The formation energy is relative to bcc Cs, double hcp Nd, solid Hg and trigonal Te.", "The relaxed crystal is itself among the listed phases, one from OQMD.", "No moments survive from a start with parallel spins.", "The band gap is direct, at Γ.", "In VASP's r²SCAN, the gap with spin–orbit coupling is 1.08 eV, against 1.30 eV without it. Its band edges weren't searched for again with spin–orbit coupling, so its gap with that may be too wide."], "on_the_method": {"known_error": "On compounds with a large volume per atom in our tests, it missed measured formation enthalpies by 0.06 eV per atom and volumes by 1.7% on average. Its competing phases and elements may have used any of our builds. Put on one zero, their energies agreed within 0.13 meV per atom in nine of ten, but about one magnetic run in fifty ended in another state."}}, "run_times": {"relaxation_and_ground_state": ["The learned potential PET-OMat, first guess at the structure, which DFT may not use (12 atoms): 15 s on 4 vCPUs (AMD EPYC).", "Our DFT code, r²SCAN+rVV10 single point (12 atoms, 24 k-points, spin-polarised): 30 s on 4 vCPUs (Intel Xeon 6975P-C).", "Our DFT code, r²SCAN+rVV10 relaxation (12 atoms, 24 k-points, 7 steps): 30 s on 4 vCPUs (Intel Xeon Platinum 8488C).", "Our DFT code, r²SCAN+rVV10 relaxation (12 atoms, 96 k-points, 3 steps): 4 s on one H100 GPU.", "Our DFT code, r²SCAN+rVV10 single point with band energies, 2 runs (12 atoms, 24 k-points): 19 s (bands at 4 k-points) and 34 s (bands at 48 k-points) on 4 vCPUs."]}}